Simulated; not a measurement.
{"what": "Modifying a surface, as before an etch: added HCl, on α-cristobalite SiO₂(101) with 4.9 single silanols per nm²", "coverage": "2 HCl molecules in the cell, which is 1.2 per nm², or 1/2 for each (1×1) cell of the unreconstructed face", "series": "The coverage changes, through 1, 2, 4, 6 and 8 in the cell.", "method": "Plane-wave PAW DFT in our DFT code, with a smooth cutoff centred on 570 eV, a Γ-centred 2×2 mesh, a dipole correction, and Gaussian smearing of 0.02 eV, extrapolated to zero. Slabs and gases were relaxed in r²SCAN+rVV10. RPBE, rev-vdW-DF2 and HSE06 are single points on the r²SCAN+rVV10 structures and lattice, and of those only rev-vdW-DF2 has dispersion. The cell keeps the untreated lattice, so a modified layer can be strained. Energies have no zero-point, thermal or spin–orbit terms, and none is a barrier. Each slab's energy had a search for lower electronic states, spin-polarised ones included (a lighter one in HSE06). Each gas is the lowest of a few shapes, in each functional's own lowest spin, which needn't be the measured ground state.", "starting_surface": "H₁₆O₆₄Si₃₂, over 163.2 Å². The slab was cut from the bulk crystal, with two sheets of tetrahedra. Its lowest layers are held at the bulk's places, and their cut bonds are capped with H. Its top was annealed with the learned potential PET-MAD-S 1.6, and r²SCAN+rVV10 then chose among several forms.", "search": "Basin hopping with short anneals, on the learned potentials PET-MAD-XS and PET-MAD-S (1.6), which have no spin, tried 3,948 structures, with the added atoms on the surface, in its bonds and beneath it. From the lowest, 400 more were tried on another learned potential. The lowest structures with other added elements were also tried here, first on a learned potential. The surface's own atoms could move, but none was added or lost. A structure didn't count if a molecule had come off (but for a hydride that hydrogen bonds hold), if two like added atoms had bonded, if one lay among the held atoms, or if it stood over 6 Å above the starting top. DFT calculated 21 of them and relaxed 19, with PET-MAD-S choosing the optimiser's steps. The lowest in this cell needn't be the real surface's form, nor one that it can reach.", "known_errors": "This surface's values haven't been checked against measurements. On elemental metals, r²SCAN+rVV10 overbound 14 measured adatoms by a mean 12% of their bonds (0.41 eV), and RPBE erred by 5%. Against nine measured enthalpies of reactions among main-group gases, the bare electronic energies were off by a mean 2% (0.16 eV) in r²SCAN+rVV10, 8% in RPBE, 5% in rev-vdW-DF2 and 2% in HSE06. Against four of tungsten's fluorides, which also lack spin–orbit coupling, r²SCAN+rVV10 overbound by a mean 7% (0.9 eV). Removal energies haven't been checked against measurements, and aren't etch rates. They can jump by several eV between coverages, with how well the hole heals. Of about 1,600 whose remaining atoms another calculation also reached, a fifth were over 10% lower with the rest in its lowest known form. RPBE's removal energies can be far below the others'. In one test each on Si, TiN and HfO₂, relaxing the slabs in RPBE at its own volume raised them by 1, 5 and 19% (up to 0.65 eV), which closed under a fifth of that difference. A second search, twice as hard and from another seed, ended over 0.05 eV a cell above or below the first in 3 of 78 plain overlayers, and in 33 of 76 rebuilt layers. Those 33 differed by a median 3% of the mean reaction energy (0.04 eV), and four by over 10%. On the same structures and one k-point, VASP differed from our DFT code by a mean 0.7% in both 173 reaction energies (0.01 eV) and 100 removal energies (0.03 eV).", "lowest_structure_in_r²SCAN+rVV10": "The added atoms lie on the surface, and break none of its back bonds. Still whole: 0 of the 2 HCl. Formed, and still on the surface: 2 H₂O (1 bonded to an atom of the surface).", "reaction_energies_eV (negative is downhill)": [{"reaction": "HCl(g) → HCl(surface, split or whole)", "mean_from_the_starting_surface": {"r²SCAN+rVV10": -0.54, "RPBE": -0.18, "rev-vdW-DF2": -0.49, "HSE06": -0.41}, "methods_on_its_sign": "they agree", "mean_from_1_to_2_in_the_cell": {"r²SCAN+rVV10": -0.6, "RPBE": -0.12, "rev-vdW-DF2": -0.53, "HSE06": -0.46}}], "taking_off_an_atom": {"about": "The energy to take one atom of the surface into the gas, alone or with ligands from within 5 Å. PET-MAD-S ranked up to 12 unlike atoms that have enough within that reach, mostly with only their own and the nearest others, and DFT relaxed what the easiest of those left behind. That had no further search, so each value is an upper bound on its reaction's energy in this cell. A lone atom was taken from a modified site. Bonds and moves are net changes, since a like atom can drop into the hole. Only these products were tried.", "from_this_surface": [{"leaves_as": "H₂O(g)", "its_unpaired_electrons_in_r²SCAN+rVV10": 0, "energy_eV": {"r²SCAN+rVV10": 0.86, "RPBE": 0.37, "rev-vdW-DF2": 0.78, "HSE06": 0.72}, "methods_on_the_sign": "they agree", "net_bonds_gained_by_the_rest": {"Cl–H": 1, "O–H": -1}, "its_ligands": "It had 2 of its 2 ligands already.", "atoms_tried": 12, "largest_move_of_the_rest_Å": 1.84}]}, "the_modified_layer": {"about": "All in r²SCAN+rVV10, as means over each group. For the surface's own atoms, two numbers are the values before and after the modification. Bonds are judged by distance. A back bond joins two of the starting surface's atoms, other than H and terminal groups, and counts as broken once it's 25% longer or another atom has gone into it. ICOHP (more negative for a stronger covalent bond, and not a bond energy) and the bond order ICOBI come from our DFT code's own, still provisional projection, and compare only between bonds of the same elements. Bader's charges are left out where their basins are in doubt. Löwdin's depend on the projection, and show only trends.", "added_atoms": [{"atoms": "1 Cl, bonded to 1 Si", "height_over_those_Å": 1.86, "Bader_charge_e": -0.79, "Löwdin_charge_e": -0.24, "Cl–Si": {"length_Å": 2.039, "ICOHP_eV": -8.01, "ICOBI": 0.88}}, {"atoms": "1 Cl, held by hydrogen bonds alone", "Bader_charge_e": -0.69, "Löwdin_charge_e": -0.48}, {"atoms": "2 H, bonded to 1 O", "height_over_those_Å": 0.09, "Bader_charge_e": 0.63, "Löwdin_charge_e": 0.38, "H–O": {"length_Å": 1.041, "range_Å": [0.99, 1.1], "ICOHP_eV": -7.84, "ICOBI": 0.61}}], "lowest_and_highest_added_atom_over_the_starting_top_Å": [0.3, 1.35], "mean_distance_to_the_nearest_like_added_atom_Å": {"Cl": 7.45, "H": 3.47}, "the_surface's_atoms": [{"atoms": "2 O, bonded to 1 H of the added atoms", "rise_Å": 0.58, "Bader_charge_e": [-1.45, -1.34], "change_of_Löwdin_charge_e": 0.11}, {"atoms": "1 Si, bonded to 1 Cl of the added atoms", "rise_Å": 0.02, "Bader_charge_e": [3.35, 3.3], "change_of_Löwdin_charge_e": -0.15, "back_bonds_an_atom": {"before": 3.0, "kept": 3.0}, "kept_back_bonds": {"to": "O", "length_Å": [1.619, 1.61], "ICOHP_eV": [-8.97, -8.92], "ICOBI": [0.751, 0.767]}}], "broken_back_bonds_in_the_cell": 0, "held_by_hydrogen_bonds_alone": {"H₂O": 1, "Cl⁻": 1}}, "levels_eV": {"about": "The edges are the highest filled and lowest empty levels on the mesh, from the vacuum over the top face. The whole slab's are often states of its untreated back. They are a thin slab's, which may be surface states, and aren't the bulk's ionisation energy or electron affinity.", "edges": {"r²SCAN+rVV10": {"before": {"whole_slab": [-8.3, -1.58]}, "after": {"whole_slab": [-7.35, -1.76]}}, "HSE06": {"before": {"whole_slab": [-9.16, -1.4]}, "after": {"whole_slab": [-7.99, -1.61]}}}, "rise_of_the_vacuum_level_over_the_held_atoms'_potential": {"r²SCAN+rVV10": 0.28, "RPBE": 0.29, "rev-vdW-DF2": 0.26, "HSE06": 0.28}}, "other_structures": {"others_that_r²SCAN+rVV10_relaxed_to_within_0.01_to_0.2_eV_a_cell": 9, "some_with_other_sites_or_bonds (which needn't be the next lowest)": [{"r²SCAN+rVV10_energy_above_this_one_eV_a_cell": 0.05, "added_atoms": "1 Cl bonded to 1 H; 1 Cl bonded to 1 Si; 1 H bonded to 1 Cl; 1 H bonded to 1 O. Broken bonds of the surface's own: 0."}, {"r²SCAN+rVV10_energy_above_this_one_eV_a_cell": 0.12, "added_atoms": "2 Cl bonded to 1 Si; 2 H bonded to 1 O. Broken bonds of the surface's own: 0."}, {"r²SCAN+rVV10_energy_above_this_one_eV_a_cell": 0.16, "added_atoms": "2 Cl bonded to 1 H; 2 H bonded to 1 Cl. Broken bonds of the surface's own: 0."}]}, "structure": {"about": "Relaxed in r²SCAN+rVV10, in Cartesian Å, and without its 53 deepest atoms.", "cell": [[12.857, 0.0, 0.0], [-2.052, 12.692, 0.0], [0.0, 0.0, 28.0]], "added": ["Cl 6.48 9.57 11.67", "H 7.85 9.00 10.88", "H 9.40 5.90 10.77", "Cl 3.20 1.98 10.63"], "others": ["O 9.84 6.68 11.18", "H 10.78 6.55 11.00", "H 0.07 5.03 10.82", "H 5.32 11.08 10.74", "H 9.26 7.77 10.71", "H 8.36 3.95 10.57", "H 5.34 8.31 10.47", "H 0.51 1.45 10.36", "O -0.56 5.55 10.31", "O 8.70 8.63 10.29", "O 4.72 11.71 10.27", "H 2.42 11.22 10.23", "O 8.68 4.61 9.96", "O 4.76 7.76 9.91", "O 12.56 1.62 9.86", "O 1.54 11.10 9.85", "O 8.52 0.53 8.87", "O 10.29 10.13 8.86", "O 1.19 6.87 8.83", "Si 5.15 12.28 8.83", "O 4.81 3.68 8.83", "Si -0.16 6.01 8.80", "Si 8.97 9.23 8.78", "Si 3.50 2.74 8.77", "Si 5.03 7.34 8.39", "O 2.19 3.60 8.38", "Si 8.74 4.16 8.37", "O 7.68 10.09 8.36", "O 11.42 6.90 8.35", "O 5.94 0.49 8.35", "Si 12.51 1.05 8.34", "Si 1.43 10.55 8.34", "O 5.95 6.01 8.25", "O 9.65 2.84 8.22", "O -1.46 12.44 8.18", "O 2.29 9.19 8.14", "O -0.11 10.22 7.97", "O 10.99 0.65 7.95", "O 7.26 3.80 7.85", "Si 9.51 1.27 7.84", "Si -1.57 10.87 7.82", "Si 5.79 4.47 7.81", "O -0.04 4.77 7.77", "Si 2.14 7.64 7.76", "O 9.14 7.99 7.76", "O 5.37 11.11 7.73", "O 3.60 6.96 7.73", "O 3.66 1.55 7.70", "O 9.39 5.38 7.56", "O 5.75 8.49 7.49", "Si 10.15 6.79 7.37", "Si 6.41 9.94 7.35", "Si 0.96 3.58 7.31", "O 0.18 2.18 7.30", "Si 4.73 0.40 7.29", "O 1.98 11.64 7.27", "O 10.65 10.65 6.35", "O 8.93 1.11 6.34", "O 5.16 4.30 6.33"]}, "run_times": ["r²SCAN+rVV10 relaxation of the starting surface in our DFT code, with other functionals' single points (112 atoms): 327 s on 16 vCPUs (AMD EPYC).", "r²SCAN+rVV10 relaxations of a gas in our DFT code, with other functionals' single points, 2 runs (2 to 3 atoms): 291 to 800 s each on 8 vCPUs (AMD EPYC).", "relaxations with the treatment undone, on the learned potential PET-MAD-S (1.6): 24 s on 16 vCPUs (AMD EPYC).", "HSE06 single points in our DFT code, from r²SCAN+rVV10's states (112 atoms): 36 s on one H100.", "basin hopping on the learned potentials PET-MAD-XS and PET-MAD-S (1.6), 2 runs (116 atoms): 2,077 to 2,832 s each on 16 vCPUs (AMD EPYC).", "random changes to structures, with no calculation, 2 runs: 8 to 9 s each on 4 vCPUs (AMD EPYC).", "relaxations with a learned potential, and not DFT, 3 runs (116 atoms): 2 to 50 s each on one shared H100.", "r²SCAN+rVV10 relaxations of a coverage's candidates in our DFT code, with other functionals' single points, 2 runs (116 atoms): 769 to 2,374 s each on 16 vCPUs (AMD EPYC, AMD EPYC 9755).", "r²SCAN+rVV10 relaxations of the surfaces that products leave behind, in our DFT code, with other functionals' single points (113 atoms): 610 s on 16 vCPUs (AMD EPYC).", "HSE06 single points in our DFT code, from r²SCAN+rVV10's states (116 atoms): 50 s on one H200."]}